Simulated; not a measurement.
{"formula": "Ba6PSe2Br3", "space_group": "C2/m", "property": "electric field gradients and quadrupole couplings", "method": {"name": "r²SCAN+rVV10", "program": "dft", "known_error": "In our tests on 74 crystals, 83 quadrupole couplings of various elements lay typically 10% from the measured ones, and within 25% four times in five, though small ones can be far off."}, "notes": ["The gradients are for atoms at rest. Vzz is the tensor's principal value of largest size. A coupling is the size of eQVzz/h, for the isotope's tabulated quadrupole moment Q (Stone, IAEA, INDC(NDS)-0833, 2021). A site's number counts its element's sites in the structure's order."], "caution": "Some of these results are doubtful; see the notes after them.", "values": {"sites": {"Ba1": {"Vzz_1e21_V_per_m2": -3.44, "asymmetry": 0.52, "isotope": "137Ba", "quadrupole_coupling_size_MHz": 19.6, "highest_NQR_line_MHz": 10.3}, "Ba2": {"Vzz_1e21_V_per_m2": -3.46, "asymmetry": 0.5, "isotope": "137Ba", "quadrupole_coupling_size_MHz": 19.8, "highest_NQR_line_MHz": 10.3}, "P": {"Vzz_1e21_V_per_m2": 0.83, "asymmetry": 0.06}, "Se": {"Vzz_1e21_V_per_m2": 2.09, "asymmetry": 0.03}, "Br1": {"Vzz_1e21_V_per_m2": -1.55, "asymmetry": 0.14, "Vzz_axis": "at 47° to its shortest bond (to Ba)", "isotope": "79Br", "quadrupole_coupling_size_MHz": 11.5, "highest_NQR_line_MHz": 5.79}, "Br2": {"Vzz_1e21_V_per_m2": -1.49, "asymmetry": 0.04, "Vzz_axis": "at 46° to its shortest bond (to Ba)", "isotope": "79Br", "quadrupole_coupling_size_MHz": 11.1, "highest_NQR_line_MHz": 5.57}}}, "structure": {"cell": {"a": 8.069, "b": 13.973, "c": 8.07, "beta": 109.44}, "sites": [["Ba", "4i", 0.2482, 0, 0.7709], ["Ba", "8j", 0.2383, 0.1622, 0.2281], ["P", "2a", 0, 0, 0], ["Se", "4g", 0, 0.3336, 0], ["Br", "2d", 0, 0.5, 0.5], ["Br", "4h", 0, 0.1687, 0.5]], "relaxed_in": "r²SCAN+rVV10", "starting_structure": "a calculated one from the Alexandria database"}, "ground_state": {"method": "r²SCAN+rVV10", "program": "dft", "energy_above_hull_meV_per_atom": 0, "magnetic_order": "none"}, "notes_on_the_results": {"notes": ["By Löwdin's projections, Br1's p orbital along the axis of Vzz holds 1.79 electrons, and the two across it 1.79 each on average; Br2's p orbital along the axis of Vzz holds 1.79 electrons, and the two across it 1.79 each on average. These counts move charge from anions to cations, so they compare only between sites with like neighbours, and to about 0.03 electron. In our tests an imbalance of under 0.2 electron followed the gradient poorly.", "At Ba1, Ba2, P and Se, a coarser mesh of k-points may change the gradient by up to a quarter, or by 0.04 × 10²¹ V/m² where it is small."]}, "run_times": {"this_property": ["r²SCAN+rVV10 single point with electric field gradients, 2 runs (12 atoms): 16 s (8×8×8 k-mesh) and 28 s (6×6×6 k-mesh) on 16 vCPUs.", "r²SCAN+rVV10 single point (12 atoms, 6×6×6 k-mesh): 11 s on 16 vCPUs (AMD EPYC).", "Together these used 15 vCPU-minutes."]}}